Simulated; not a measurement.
{"formula": "Ca12MgPd5", "space_group": "Immm", "property": "orbital make-up of the electronic states", "method": {"name": "r²SCAN, with Löwdin's projections of the states", "program": "our DFT code", "known_error": "In our tests on 61 crystals, our DFT code and VASP agreed within 0.05 eV on a centre and 1 point on a share nine times in ten, but another choice of orbitals often changes a share by 10 to 60% of itself, and typically moves a centre by 0.1 eV, or by 0.3 for an early metal's d and 0.7 for a metal's p."}, "notes": ["Our DFT code projects the states on free atoms' orbitals, made orthogonal by Löwdin's method, and our own script averages over energy, so counts and shares are approximate.", "A shell's centre is the mean energy of the middle 80% of its filled states, over all its element's atoms, and its marks are the means around their 10% and 90% points. Its count includes its share of the bonds, so a formally empty shell has one too.", "Energies are from the Fermi level, and states are counted down to −12 eV. A shell may have gaps between its marks, so its centre is a mean and needn't be a level. Weight in a distant band can pull a mark far out, and the centre too.", "Densities of states are of both spins, and are converged to about 5%, except beside narrow peaks and in dips. Those at the Fermi level are averaged over about 0.1 eV, so beside a steep edge they take in its tail.", "The rest of the states lies in shells that aren't named, such as most elements' outer s, or in no orbital, as between the atoms. Most metals' empty p shells aren't projected on, so their neighbours' counts and shares take in part of that weight.", "The empty d shell of Ca is projected on for the shares, and not for the counts.", "The d shell of Ca is wide enough to take in part of the neighbours' states, so its weight at the Fermi level can be too high."], "structure": {"cell": {"a": 9.674, "b": 9.998, "c": 11.011}, "sites": [["Ca", "8l", 0, 0.1876, 0.2708], ["Ca", "8m", 0.3209, 0, 0.1623], ["Ca", "8n", 0.2153, 0.3268, 0], ["Mg", "2a", 0, 0, 0], ["Pd", "2c", 0.5, 0.5, 0], ["Pd", "4h", 0, 0.3194, 0.5], ["Pd", "4j", 0.5, 0, 0.3731]], "relaxed_in": "r²SCAN", "starting_structure": "a calculated one from the Alexandria database"}, "values": {"filled_shells": {"Pd 4d": {"electrons_per_atom": 9.7, "centre_eV": -2.91, "lower_mark_eV": -3.4, "upper_mark_eV": -2.3}}, "states_at_the_fermi_level_per_eV_per_atom": 0.66, "mean_states_per_eV_per_atom_in_ranges_from_the_fermi_level": {"−1.5 to 0 eV": 0.48, "−0.3 to 0 eV": 0.59, "0 to 0.3 eV": 0.7, "0 to 1.5 eV": 0.87}, "shares_at_the_fermi_level_percent": {"Ca 3d": 54, "Pd 4d": 6, "the rest": 39}, "states_at_the_fermi_level_per_eV_per_atom_of_its_element": {"Ca 3d": 0.54, "Pd 4d": 0.15}}, "ground_state": {"method": "r²SCAN", "program": "our DFT code", "energy_above_hull_meV_per_atom": 48, "magnetic_order": "none"}, "notes_on_the_results": {"notes": ["Within 1.5 eV of the Fermi level the density of states, per eV and atom and averaged over about 0.1 eV, is highest (1.10) at +1.20 eV. Within 1.5 eV of the Fermi level it is lowest (0.39) at −0.80 eV."]}, "run_times": {"this_property": ["Our DFT code, r²SCAN single point with density of states, 2 runs (18 atoms, 5×5×5 k-mesh, 10×10×10 k-mesh for the density of states): 81 s to 2.0 min each on 16 vCPUs (Intel Xeon).", "Of these, the runs added for the analysis of the shells (methods run: r²SCAN) used 22 vCPU-minutes.", "Of these, the runs added for the analysis of the Fermi level (methods run: r²SCAN) used 33 vCPU-minutes.", "A calculation may also rest on runs that weren't added for it."]}}